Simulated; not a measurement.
{"formula": "BaFeO3", "space_group": "Pm-3m", "property": "magnetocrystalline anisotropy and orbital moments", "method": {"name": "r²SCAN with spin–orbit coupling, by second variation with a local stand-in for r²SCAN's exchange–correlation kernel in the spins' response", "program": "dft", "known_error": "On 20 ferromagnetic metals in our tests, given their measured structures and orders, it had the measured easy direction for 15 and the anisotropy constant within a factor of two for 10, but another order can reverse its sign."}, "notes": ["The finest k-mesh has 686 points, with 47 empty bands and a smearing of 0.1 eV.", "By its cubic symmetry the crystal has no anisotropy of second order.", "The remaining notes are on the crystal's structure and ground state.", "r²SCAN+U can choose the wrong magnetic order, or give one to a crystal that really has none."], "caution": "The crystal's structure or ground state is in some doubt; see the notes after the results.", "structure": {"cell": {"a": 3.962}, "sites": [["Ba", "1a", 0, 0, 0], ["Fe", "1b", 0.5, 0.5, 0.5], ["O", "3c", 0, 0.5, 0.5]], "relaxed_in": "r²SCAN+U (U = 2.5 eV on Fe)", "starting_structure": "a calculated one from the Materials Project"}, "values": {"anisotropy_constant_MJ_per_m3": null}, "ground_state": {"method": "r²SCAN+U", "program": "dft", "energy_above_hull_meV_per_atom": 48, "magnetic_order": "ferromagnetic"}, "notes_on_the_results": {"notes": ["None of the figures below is given as a value, since it is an oxide or a halide that comes out as a metal, which is often false and then spoils the anisotropy.", "Spin–orbit coupling is added to the collinear state by second variation. In r²SCAN the spin moments within atomic spheres are Fe 3.32, O 0.13 μB. This calculation leaves out the U, so its moments and gap differ from the ground state's. The net spin moment gives μ₀M = 0.75 T.", "Orbital moments within atomic spheres, in second variation, with the spins along a, and positive where parallel to the atom's spin: Fe 0.013 μB.", "The remaining notes are on the crystal's structure and ground state.", "The crystal lies 48 meV per atom above another structure of this formula, in space group R3m.", "The Fe ions lie on a symmetry axis and, by a rough count from the net moment, may have their d level partly filled, and no run started from a Jahn–Teller distortion that alternates from ion to ion. So r²SCAN+U could have missed a gap that needs such a distortion, or an order of the orbitals or charges.", "The crystal comes out as a metal with its U, which suits insulators: a U favours moments, and an order of charges or orbitals that would open a gap can be missed."]}, "run_times": {"this_property": ["r²SCAN single point with force-theorem magnetic anisotropy (5 atoms, 686 k-points, spin-polarised): 14 s on 4 vCPUs (AMD EPYC)."]}}